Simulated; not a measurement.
{"formula": "YVO3", "space_group": "Pnma", "property": "surface energy and band edges", "of": {"face": "(0 1 0)", "terminations": ["YO, with O at 1.46 Å beneath it as cut", "O, with V at 0.43 Å beneath it as cut"]}, "method": {"name": "r²SCAN+U (U = 1 eV on V) on a slab", "program": "dft"}, "notes": ["The cut breaks 20.0 Y–O (2.27 to 2.66 Å) and 6.7 V–O (1.99 Å) bonds per nm², for the two new faces together.", "The slab's two sides differ, so its energy and stress are their means, and any pair of numbers is in the order of the terminations.", "With a U, the d or f electrons at a face may have several states, and no other was sought.", "The slab is bare and stoichiometric. A learned potential (PET-OMat) chose its cut.", "The remaining notes are on the crystal's structure and ground state.", "In our tests on oxides, the gap in r²SCAN with a U missed measured ones by 0.5 eV on average, and was about as often too wide as too narrow.", "r²SCAN+U can choose the wrong magnetic order, or give one to a crystal that really has none."], "caution": "Some of these results are doubtful; see the notes after them.", "values": {"mean_surface_energy_J_per_m2": null, "ionisation_energy_eV": null, "electron_affinity_eV": null}, "structure": {"cell": {"a": 5.683, "b": 7.534, "c": 5.273}, "sites": [["Y", "4c", 0.0711, 0.25, 0.4808], ["V", "4a", 0, 0, 0], ["O", "4c", 0.4559, 0.25, 0.6141], ["O", "8d", 0.189, 0.5567, 0.695]], "relaxed_in": "r²SCAN+U (U = 1 eV on V)", "starting_structure": "a measured one from the Crystallography Open Database", "slab": {"atoms": 60, "thickness_A": 22.6, "surface_cell": {"a": 5.27, "b": 5.68, "gamma": 90.0}}}, "ground_state": {"method": "r²SCAN+U", "program": "dft", "energy_above_hull_meV_per_atom": 0, "magnetic_order": "ferromagnetic"}, "notes_on_the_results": {"notes": ["As cut, the slab has an electric field inside, from a polar cut or from charge that passes between its sides, and it wasn't relaxed. Another termination of this face needn't have one. Such a field tilts a slab's levels, and makes its energy depend on its thickness. So its figures are unreliable, and none is given as a value."], "on_the_method": {"known_error": "None applies, since it gives no value."}}, "run_times": {"this_property": ["The learned potential PET-OMat, first guess at the structure, which DFT may not use (20 atoms): 10 s on 4 vCPUs (Intel Xeon).", "The learned potential PET-OMat, screening and relaxations of candidate slabs, 4 runs: from 59 s (at most 96 atoms, 1 face) to 3.1 min (at most 200 atoms, 2 faces) on 16 vCPUs (AMD EPYC), summing to 7.7 min.", "r²SCAN+U relaxation in a fixed cell, with its SCF unconverged, 2 runs (80 atoms, spin-polarised, cell with vacuum): 21 min (9 k-points) and 41 min (12 k-points) on 16 vCPUs (AMD EPYC).", "r²SCAN+U relaxation in a fixed cell, with its SCF unconverged (80 atoms, 12 k-points, spin-polarised, cell with vacuum): 6.3 h on 32 vCPUs (AMD EPYC).", "r²SCAN+U relaxation in a fixed cell, 2 runs (80 atoms, spin-polarised, cell with vacuum): 3.5 h (9 k-points, 10 steps) and 3.5 h (12 k-points, 9 steps) on 32 vCPUs.", "r²SCAN+U relaxation in a fixed cell, 5 runs (spin-polarised): from 8.5 min (20 atoms, 156 k-points, 4 steps) to 29 min (60 atoms, 15 k-points, cell with vacuum, 6 steps) on 16 vCPUs, summing to 74 min.", "r²SCAN+U single point, 10 runs (spin-polarised): from 34 s (20 atoms, 156 k-points) to 44 min (80 atoms, 12 k-points, cell with vacuum) on 16 vCPUs, summing to 76 min.", "r²SCAN+U single point, 2 runs (60 atoms, spin-polarised, cell with vacuum): 82 min (30 k-points) and 2.3 h (110 k-points) on 32 vCPUs.", "r²SCAN+U single point with band energies (60 atoms, 24 k-points, bands at 29 k-points, spin-polarised, cell with vacuum): 25 min on 16 vCPUs (Intel Xeon).", "r²SCAN+U single point with band energies, 2 runs (20 atoms, bands at 1 k-point, spin-polarised): 36 s (36 k-points) and 85 s (96 k-points) on 4 vCPUs (Intel Xeon).", "HSE06 single point with band energies (20 atoms, 36 k-points, bands at 3 k-points, spin-polarised): 4.7 min on 16 vCPUs (AMD EPYC).", "HSE06 single point (40 atoms, 12 k-points, spin-polarised, cell with vacuum): 3.9 h on 16 vCPUs (AMD EPYC).", "r²SCAN+U single point, with its SCF unconverged (60 atoms, 30 k-points, spin-polarised, cell with vacuum): 14 min on 16 vCPUs (AMD EPYC).", "Together these used 677 vCPU-hours.", "These runs were for 4 cuts of its faces together."]}}